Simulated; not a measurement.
{"formula": "CaPd2Ga2", "space_group": "I4/mmm", "property": "relaxed structure and formation energy", "method": {"name": "r²SCAN", "program": "dft", "known_error": "On alloys and other crystals with few anions or none in our tests, it missed measured formation enthalpies by 0.05 eV per atom and volumes by 1.5% on average. Its competing phases and elements may have used any of our builds. Put on one zero, their energies agreed within 0.13 meV per atom in nine of ten, but about one magnetic run in fifty ended in another state."}, "notes": ["The hull is built from a list of measured and predicted phases of these elements, in the same method. Most of those were relaxed by a learned potential and then loosely by DFT, which in a few left the potential's cell as it was.", "In our tests the cohesive energies of 22 transition metals missed by 0.4 eV per atom on average, and a compound carries its elements' errors in proportion.", "The states at the Fermi level are averaged over about 0.1 eV.", "The formation energy is relative to fcc Ca, fcc Pd (ferromagnetic in r²SCAN, unlike the real metal; the moments lower that metal by about 10 meV per Pd atom) and α-Ga."], "values": {"formation_energy_eV_per_atom": -0.755, "energy_above_hull_meV_per_atom": 19, "cohesive_energy_eV_per_atom": 3.95, "band_gap_eV": 0.0, "states_at_fermi_level_per_eV_per_atom": 0.44, "unenhanced_sommerfeld_coefficient_mJ_per_K2_per_mol_of_atoms": 1.03, "density_g_per_cm3": 6.98, "volume_Å3_per_atom": 18.68, "magnetic_order": "none", "dimensions_of_bonding": 3, "is_polar": false, "nearest_neighbours_Å": {"Pd–Ga": 2.51, "Ca–Ga": 3.23}, "neighbours": {"Ca": "8 Ga at 3.23 Å and 8 Pd at 3.39 Å", "Pd": "4 Ga at 2.51 Å, 4 Pd at 2.96 Å and 4 Ca at 3.39 Å [distorted cuboctahedron]", "Ga": "4 Pd at 2.51 Å, 1 Ga at 2.57 Å and 4 Ca at 3.23 Å"}, "lowest_mixture_of_other_formulas": [{"formula": "CaPd3Ga2", "space_group": "Imma", "share_of_atoms": 0.8, "formation_energy_eV_per_atom": -0.818, "structure_is_from": "our own calculations"}, {"formula": "CaGa2", "space_group": "P6_3/mmc", "share_of_atoms": 0.2, "formation_energy_eV_per_atom": -0.601, "structure_is_from": "the Materials Project"}], "energy_above_that_mixture_meV_per_atom": 19}, "structure": {"cell": {"a": 4.186, "c": 10.659}, "sites": [["Ca", "2a", 0, 0, 0], ["Pd", "4d", 0, 0.5, 0.25], ["Ga", "4e", 0, 0, 0.3795]], "relaxed_in": "r²SCAN", "before_relaxation": {"source": "a calculated one from the Open Quantum Materials Database", "space_group": "I4/mmm", "cell": {"a": 4.204, "c": 10.843}, "sites": [["Ca", "2a", 0, 0, 0], ["Pd", "4d", 0, 0.5, 0.25], ["Ga", "4e", 0, 0, 0.3811]]}}, "notes_on_the_results": {"notes": ["DFT reaches this structure both by itself and after a learned potential has taken the relaxation's first steps. No distortion of lower symmetry was looked for, except any that an order of spins or orbitals brings, so the crystal may be unstable against one.", "Another structure of this formula, one from Alexandria in space group P4/nmm, lies 7 meV per atom below the crystal. That structure has a formation energy of −0.762 eV per atom and 18.6 Å³ per atom, and is listed with 10 atoms in its primitive cell. On its own mesh of k-points, that structure's gap is zero in r²SCAN.", "No lower state came from starting with parallel or opposed spins."]}, "run_times": {"relaxation_and_ground_state": ["The learned potential PET-MAD, first guess at the structure, which DFT may not use (5 atoms): 11 s on 4 vCPUs (AMD EPYC).", "r²SCAN single point, 13 runs: from 6 s (5 atoms, 392 k-points, light settings) to 20 s (10 atoms, 200 k-points, spin-polarised, light settings) on 4 vCPUs (Intel Xeon), summing to 2.6 min.", "r²SCAN relaxation, 4 runs (5 atoms): from 8 s (400 k-points, 2 steps) to 38 s (972 k-points, 6 steps) on 4 vCPUs (Intel Xeon), summing to 75 s.", "r²SCAN single point with band energies (5 atoms, 512 k-points, bands at 210 k-points): 22 s on 4 vCPUs (Intel Xeon).", "Together these used 18 vCPU-minutes."]}}